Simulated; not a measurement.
{"material": "amorphous SiO₂/largely crystalline HfO₂ with an oxide layer of 75% Sr and 25% Sn", "family": "dipole layers between amorphous silica and largely crystalline hafnia", "design": {"dopant": "Sr", "codopant": "Sn", "share": 25}, "added_cations_1e14_per_cm2": {"Sn": 1.81, "Sr": 5.44}, "method": "Learned potentials made this structure. NEP89 quenched the two films, and PET-MAD relaxed them, and then, with every mass set to 25 u, melted the middle of the stack at 5000 K, held it at 3200 K for 4.5 ps, cooled it to 1400 K in 9 ps and then to 100 K, and relaxed it. r²SCAN at 500 eV (PAW, Γ point, dipole correction) then relaxed it for up to 12 steps, towards 0.12 eV/Å. Atoms tagged 0 stayed where the potentials put them, and those tagged 2 moved as one body. The undoped stacks' and crystalline oxides' values were calculated beforehand in the DFT code, with the same PAW files. A threshold shift is the vacuum step of a blank, which is the same stack with a layer of HfO₂, less this stack's.", "check_against_measurements": "This method missed its check: for six elements, differences between mean shifts were 0.32 V off, where 0.25 was allowed and predicting no change gives 0.44. That supports a large change's direction, and not its size. The other quantities are unchecked. No measured shift was compared for Sn. Measured with Sr alone, in other stacks: the most negative of five caps of unknown dose (Kirsch et al., Applied Physics Letters, 2008), whose shifts were 0.25 to 0.6 V in size (Sivasubramani et al., VLSI Symposium 2007).", "limits": "There is no silicon channel, gate metal or fixed charge, and the layer was put at the interface by hand. The potentials have no explicit long-range electrostatics. PET-MAD's energies favour large dipoles more than r²SCAN's do, so it probably exaggerates differences between layers. The slab's free faces can set its gap. The melt's height is fixed by an assumed volume for each oxide, which the added thickness mostly repeats.", "note": "This is one small glass. Its step scatters from glass to glass by 0.6 to 1.2 V, depending on the layer, so only the mean of many is a prediction. A state's shares are as the DFT code divides it among the atoms, and another division would give other shares.", "zero_of_the_shifts": "The blank only adds HfO₂ to HfO₂, which should shift nothing, yet its vacuum step lies 0.26 ± 0.05 V from that of the stack with no layer, for an unknown cause. So the zero of these shifts is unsure by about that much, and those from the blank were mostly more negative than the measured ones.", "threshold_shift_of_all_cells_V": {"mean": -0.89, "standard_error": 0.088, "cells": 121, "mean_from_the_stack_with_no_layer": -0.623}, "r2SCAN": {"vacuum_step_hafnia_less_silica_eV": -0.959, "slab_gap_eV": 3.846, "highest_filled_state_shares": {"O": 0.95, "Si": 0.0, "Hf": 0.02, "Sr": 0.01, "Sn": 0.01}, "lowest_empty_state_shares": {"O": 0.63, "Si": 0.06, "Hf": 0.03, "Sr": 0.06, "Sn": 0.23}, "threshold_shift_V": -0.898, "largest_force_left_eV_per_angstrom": 0.044, "dopants": {"Sn": {"effective_coordination_number": 5.21, "oxygen_bond_angstrom": 2.04, "share_of_its_oxygens_on_Si": 0.36, "share_of_its_oxygens_on_Hf": 0.55}, "Sr": {"effective_coordination_number": 5.47, "oxygen_bond_angstrom": 2.574, "share_of_its_oxygens_on_Si": 0.62, "share_of_its_oxygens_on_Hf": 0.42}}, "Si_O_Si_bridges": 42, "oxygens_on_one_Si": 12, "O_O_bonds": 0}, "structure_from_the_learned_potentials": {"cell_angstrom": [10.5, 10.5, 29.0], "elements": "O O Si O Si O O O O O Si Si O O O O O O O Si O O Si O O O O O Si O O O O Si O Si O Si O O Si O O O Si O O O Si O Si Si Si Si Si O O O O O O O O O Si Si Si Si O Si O Si Hf O O O Hf Hf O O O O O O Hf Hf O O O O O O O O O O O O O O O Hf Hf O O Hf Hf O O Hf Hf O O O Hf O O Hf Hf Hf O Hf O O O O O Hf O O Hf Hf O Hf O O O O Hf Hf O O Hf Hf O O Sr O O O Sn Sr O Sr Sn Sr O Sr O O Sr O", "tags": "000100110111100000111011001101010000010101100100101111111100111110000000112212212121222121111221222222112111122221221122112121122211211112121112111111111111111111", "positions_angstrom": [[3.497, 2.172, 6.255], [4.709, 10.22, 8.582], [0.591, 2.062, 8.616], [7.431, 2.57, 9.323], [2.102, 1.363, 6.265], [1.678, 7.81, 5.157], [0.639, 2.118, 10.246], [3.01, 0.911, 10.213], [9.574, 1.588, 8.273], [8.543, 0.576, 10.565], [6.971, 4.044, 9.737], [9.414, 5.28, 11.476], [5.716, 4.156, 10.762], [1.025, 2.388, 5.599], [9.637, 4.157, 6.348], [4.038, 8.484, 5.809], [7.383, 0.137, 8.224], [5.687, 0.768, 6.415], [4.559, 5.191, 13.05], [5.169, 5.421, 11.628], [9.929, 6.482, 10.493], [10.448, 8.305, 8.89], [4.427, 1.016, 9.577], [8.22, 4.65, 10.596], [1.365, 6.654, 7.537], [8.922, 6.267, 7.968], [7.798, 7.782, 9.659], [2.453, 7.977, 9.831], [2.509, 8.99, 5.915], [7.764, 8.712, 12.024], [2.26, 10.498, 5.389], [9.237, 5.79, 12.992], [4.19, 7.248, 8.185], [8.236, 1.189, 9.092], [9.948, 6.637, 5.622], [6.011, 10.142, 7.556], [7.526, 5.428, 5.928], [4.084, 7.532, 9.761], [5.747, 3.474, 6.329], [0.587, 5.674, 15.634], [4.978, 2.168, 6.869], [6.427, 6.515, 11.74], [0.356, 4.452, 11.493], [4.911, 2.234, 8.512], [9.001, 5.64, 6.476], [5.351, 8.368, 10.392], [5.216, 6.1, 6.289], [1.629, 1.094, 7.813], [0.415, 2.834, 11.722], [0.963, 3.523, 7.976], [2.52, 8.638, 15.074], [9.256, 7.224, 9.222], [5.554, 0.964, 12.458], [9.245, 8.93, 12.766], [6.84, 7.892, 10.969], [4.003, 6.184, 10.681], [2.76, 7.492, 13.979], [9.353, 0.092, 12.992], [6.573, 4.87, 8.382], [2.074, 9.091, 7.467], [7.096, 1.423, 12.763], [5.498, 1.015, 10.841], [9.338, 2.556, 12.119], [1.377, 2.289, 12.829], [8.526, 1.174, 12.083], [6.244, 4.941, 6.775], [4.938, 7.596, 6.817], [1.471, 7.997, 8.463], [6.199, 8.6, 7.089], [1.042, 6.544, 5.938], [1.518, 5.007, 5.654], [0.704, 3.779, 6.374], [9.741, 9.17, 19.715], [8.31, 2.741, 19.433], [6.273, 6.479, 22.028], [9.773, 3.956, 21.838], [6.499, 3.826, 19.712], [8.022, 5.363, 22.32], [8.018, 9.242, 23.774], [3.137, 2.173, 18.894], [6.272, 3.954, 21.836], [8.028, 1.593, 16.508], [2.772, 6.478, 22.03], [7.966, 10.339, 20.192], [4.522, 5.364, 22.32], [1.021, 0.116, 22.306], [8.025, 6.804, 23.84], [9.77, 0.083, 18.232], [9.771, 1.235, 22.02], [6.284, 10.173, 18.111], [9.792, 5.393, 18.194], [4.048, 8.992, 15.675], [4.499, 4.792, 19.844], [4.52, 9.243, 23.778], [4.522, 6.803, 23.843], [1.014, 5.178, 20.297], [6.269, 9.207, 21.825], [4.52, 3.99, 23.789], [9.772, 6.481, 22.018], [4.52, 1.548, 23.835], [9.772, 9.21, 21.823], [6.273, 7.953, 23.411], [4.539, 6.15, 18.113], [2.244, 4.928, 17.933], [2.772, 9.204, 21.824], [8.0, 6.443, 17.86], [9.788, 4.158, 19.735], [0.724, 2.754, 19.483], [4.538, 7.72, 19.916], [1.021, 5.364, 22.319], [9.772, 7.951, 23.405], [1.023, 3.99, 23.791], [1.021, 1.547, 23.837], [2.915, 7.363, 18.029], [2.772, 7.953, 23.411], [2.771, 1.23, 22.019], [9.091, 8.392, 14.288], [4.511, 0.807, 18.255], [9.772, 2.697, 23.418], [6.271, 2.696, 23.416], [1.069, 10.373, 20.174], [7.839, 1.074, 18.333], [8.02, 3.989, 23.793], [9.462, 7.495, 16.861], [2.77, 3.954, 21.835], [6.13, 7.422, 17.935], [5.215, 9.994, 13.152], [4.52, 0.114, 22.304], [1.017, 6.802, 23.84], [6.271, 1.231, 22.022], [0.967, 6.716, 17.436], [2.515, 3.949, 19.626], [8.021, 1.548, 23.839], [2.778, 8.748, 19.599], [4.556, 10.29, 20.111], [7.997, 5.188, 20.234], [0.777, 7.944, 19.212], [1.02, 9.242, 23.777], [9.381, 6.508, 14.978], [8.021, 0.117, 22.305], [2.762, 10.152, 18.152], [8.182, 7.893, 19.387], [6.244, 8.818, 19.627], [2.772, 2.696, 23.414], [4.586, 1.871, 13.436], [7.736, 5.809, 15.797], [1.728, 6.583, 12.09], [6.583, 4.869, 18.061], [1.117, 1.706, 16.632], [4.512, 5.327, 16.334], [4.159, 0.316, 14.723], [1.722, 0.049, 11.907], [2.242, 10.15, 14.354], [10.079, 0.028, 15.673], [1.26, 1.091, 18.479], [6.326, 3.422, 16.034], [1.32, 8.353, 16.111], [5.176, 6.935, 14.608], [0.144, 8.536, 12.121], [5.962, 2.213, 18.635], [2.223, 3.718, 15.734], [4.489, 1.475, 16.289]]}, "structure_after_r2SCAN": {"cell_angstrom": [10.5, 10.5, 29.0], "elements": "O O Si O Si O O O O O Si Si O O O O O O O Si O O Si O O O O O Si O O O O Si O Si O Si O O Si O O O Si O O O Si O Si Si Si Si Si O O O O O O O O O Si Si Si Si O Si O Si Hf O O O Hf Hf O O O O O O Hf Hf O O O O O O O O O O O O O O O Hf Hf O O Hf Hf O O Hf Hf O O O Hf O O Hf Hf Hf O Hf O O O O O Hf O O Hf Hf O Hf O O O O Hf Hf O O Hf Hf O O Sr O O O Sn Sr O Sr Sn Sr O Sr O O Sr O", "tags": "000100110111100000111011001101010000010101100100101111111100111110000000112212212121222121111221222222112111122221221122112121122211211112121112111111111111111111", "positions_angstrom": [[3.497, 2.172, 6.255], [4.709, 10.22, 8.582], [0.591, 2.062, 8.616], [7.366, 2.52, 9.218], [2.102, 1.363, 6.265], [1.678, 7.81, 5.157], [0.644, 2.117, 10.249], [3.038, 0.912, 10.234], [9.574, 1.588, 8.273], [8.579, 0.617, 10.559], [6.936, 3.975, 9.685], [9.338, 5.218, 11.367], [5.702, 4.079, 10.723], [1.025, 2.388, 5.599], [9.637, 4.157, 6.348], [4.038, 8.484, 5.809], [7.383, 0.137, 8.224], [5.687, 0.768, 6.415], [4.967, 5.14, 13.104], [5.29, 5.394, 11.596], [9.818, 6.465, 10.445], [10.448, 8.305, 8.89], [4.44, 1.013, 9.565], [8.257, 4.474, 10.47], [1.365, 6.654, 7.537], [8.922, 6.267, 7.968], [7.782, 7.912, 9.512], [2.435, 7.929, 9.833], [2.509, 8.99, 5.915], [7.638, 8.799, 11.87], [2.26, 10.498, 5.389], [9.019, 5.679, 12.849], [4.19, 7.248, 8.185], [8.236, 1.189, 9.092], [9.948, 6.637, 5.622], [6.011, 10.142, 7.556], [7.526, 5.428, 5.928], [4.059, 7.47, 9.774], [5.747, 3.474, 6.329], [0.282, 5.495, 15.283], [4.978, 2.168, 6.869], [6.547, 6.456, 11.424], [0.322, 4.464, 11.434], [4.911, 2.234, 8.512], [9.001, 5.64, 6.476], [5.282, 8.38, 10.361], [5.216, 6.1, 6.289], [1.629, 1.094, 7.813], [0.436, 2.864, 11.72], [0.963, 3.523, 7.976], [2.284, 8.58, 14.882], [9.221, 7.264, 9.18], [5.56, 0.954, 12.373], [9.094, 8.881, 12.641], [6.801, 7.926, 10.806], [4.024, 6.15, 10.745], [2.75, 7.447, 13.836], [9.282, 0.029, 12.929], [6.573, 4.87, 8.382], [2.074, 9.091, 7.467], [7.082, 1.464, 12.72], [5.565, 0.986, 10.764], [9.389, 2.529, 12.182], [1.445, 2.366, 12.809], [8.519, 1.188, 12.079], [6.244, 4.941, 6.775], [4.938, 7.596, 6.817], [1.471, 7.997, 8.463], [6.199, 8.6, 7.089], [1.042, 6.544, 5.938], [1.518, 5.007, 5.654], [0.704, 3.779, 6.374], [9.282, 8.793, 19.253], [7.854, 2.397, 18.964], [5.806, 6.095, 21.57], [9.306, 3.572, 21.38], [6.034, 3.438, 19.262], [7.556, 4.979, 21.862], [7.551, 8.858, 23.316], [2.69, 1.803, 18.519], [5.806, 3.57, 21.378], [7.522, 1.254, 16.091], [2.305, 6.094, 21.571], [7.492, 9.959, 19.732], [4.055, 4.98, 21.862], [0.554, -0.268, 21.848], [7.559, 6.42, 23.382], [9.301, -0.226, 17.852], [9.305, 0.851, 21.562], [5.8, 9.792, 17.635], [9.379, 4.958, 17.706], [3.745, 9.082, 15.587], [4.059, 4.416, 19.47], [4.053, 8.859, 23.32], [4.055, 6.419, 23.385], [0.556, 4.812, 19.84], [5.802, 8.822, 21.366], [4.053, 3.606, 23.331], [9.306, 6.097, 21.56], [4.053, 1.164, 23.376], [9.306, 8.825, 21.364], [5.806, 7.569, 22.952], [4.072, 5.755, 17.746], [1.934, 4.658, 17.582], [2.305, 8.82, 21.366], [7.575, 6.024, 17.591], [9.343, 3.774, 19.278], [0.295, 2.393, 19.114], [4.102, 7.319, 19.501], [0.554, 4.98, 21.861], [9.306, 7.567, 22.947], [0.556, 3.606, 23.333], [0.555, 1.163, 23.379], [2.55, 7.112, 17.559], [2.305, 7.568, 22.953], [2.304, 0.846, 21.56], [8.817, 8.269, 14.104], [4.039, 0.433, 17.776], [9.305, 2.313, 22.96], [5.805, 2.312, 22.958], [0.584, 10.013, 19.751], [7.325, 0.733, 17.906], [7.554, 3.605, 23.334], [9.122, 7.235, 16.692], [2.303, 3.57, 21.377], [5.691, 7.047, 17.491], [5.183, 9.993, 13.05], [4.053, -0.27, 21.846], [0.55, 6.418, 23.382], [5.805, 0.847, 21.564], [0.641, 6.434, 17.095], [2.084, 3.574, 19.238], [7.555, 1.163, 23.38], [2.368, 8.416, 19.201], [4.073, 9.882, 19.645], [7.549, 4.855, 19.726], [0.395, 7.582, 18.877], [0.554, 8.858, 23.318], [9.056, 6.375, 14.793], [7.555, -0.267, 21.847], [2.264, 9.829, 17.753], [7.7, 7.514, 19.037], [5.782, 8.454, 19.176], [2.305, 2.312, 22.956], [4.562, 1.886, 13.279], [7.36, 5.644, 15.483], [1.587, 6.591, 12.04], [6.086, 4.477, 17.608], [0.675, 1.456, 16.299], [4.077, 5.082, 15.92], [3.909, 0.274, 14.43], [1.496, 0.006, 11.684], [2.052, 10.04, 14.022], [9.62, -0.157, 15.434], [0.816, 0.754, 18.11], [5.855, 3.414, 15.222], [0.971, 8.195, 15.733], [5.07, 6.972, 14.732], [-0.006, 8.484, 12.007], [5.469, 1.736, 18.425], [1.866, 3.377, 15.378], [3.992, 1.482, 15.968]]}, "run_times": ["melt and quench of 2 cells with the learned potential PET-MAD, 64 runs (162 atoms): 2,131 to 4,715 s each on 4 vCPUs (AMD EPYC, Intel Xeon).", "r²SCAN relaxation, 127 runs (162 atoms): 116 to 2,075 s each on 16 vCPUs (AMD EPYC, Intel Xeon).", "HSE06 single point, 3 runs (162 atoms): 518 to 958 s each on 16 vCPUs (AMD EPYC)."]}